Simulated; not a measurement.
{"subject": "Diffusion of one Pt adatom on bare monoclinic HfO₂(-111)", "series": ["Adatoms on bare monoclinic HfO₂(-111), in which the adatom changes", "Pt adatoms on bare faces of compounds and semiconductors, in which the substrate changes"], "substrate": "The cell has Hf₃₆O₇₂ and one adatom, in 11.87 × 12.09 Å at 114°, and is 24.3 Å high. The slab was cut from the bulk crystal, with 3 trilayers, of which the lowest is held. Its back is bare. Its lattice constants are r²SCAN+rVV10's. The clean slab was relaxed in each semilocal method, also from one random shake, which found nothing lower by over 0.02 eV.", "method": {"r²SCAN+rVV10": "Plane-wave PAW in the DFT code, with a cutoff of 570 eV (the middle of a smooth one), 2 × 2 k-points centred on Γ, Gaussian smearing of 0.01 eV extrapolated to zero, and a dipole correction. Spin is collinear, with a free moment. Each site and saddle is converged to 0.03 eV/Å on DFT's own forces, and each saddle's DFT curvature along its path is negative or nearly zero, unless a doubt says otherwise. Forces had an SCF tolerance of 1e-6 eV an atom, which is looser than the default. Each energy had the default, and the program's search for lower electronic states.", "rev-vdW-DF2": "Converged in the same way in the same cell, with a cutoff of 510 eV. Its points began at r²SCAN+rVV10's, and it had no search of its own for other sites or paths.", "PBEsol": "Converged in the same way in the same cell, with a cutoff of 510 eV. Its points began at r²SCAN+rVV10's, and it had no search of its own for other sites or paths.", "HSE06+D3(BJ)": "Single points on r²SCAN+rVV10's structures, at 510 eV, with the search for lower electronic states. D3 has its published weights, under which its coefficients can jump along a path, so the barriers are HSE06's without it. Only each route's highest saddle was repeated.", "search": "The learned potential PET-MAD-S v1.6.0, corrected to this case's 161 r²SCAN+rVV10 points, proposed the structures. From 31 unlike places it found 17 sites and traced 35 paths between sites. Exchange with the surface's atoms isn't covered. Every energy here is DFT's, but which sites a saddle joins, and the stability of each point in other directions, rest on that corrected potential. Its last rounds also let routes stop at minima beneath the surface that lie above the lowest site, and those then count among its sites.", "left_out": "The energies have no zero-point or thermal part, and no spin–orbit coupling. The cell is neutral, and the surface has no defects but those named."}, "known_errors": ["Against 87 measured barriers on flat faces, mostly of metals, r²SCAN+rVV10's median error is 26% (0.08 eV), more often too high than too low, which misses our mark of 20%. Between cases that share an adatom or a substrate and differ by over 0.1 eV, it has the right order in 169 of 186 pairs, with a mean error of 47% of the mean difference. The measurements have errors too, and those of different laboratories sometimes differ severalfold. Only 9 of them aren't on metals (Ge(001), Si(001), TiO2(110), graphene), and there the median error is 31% (0.09 eV), or 26% in PBEsol.", "Against 26 measured adsorption energies of metal atoms, nearly all on metals, r²SCAN+rVV10's median error is 26% (0.53 eV; always guessing the measured median gives 15%), and it binds too strongly in 21. That misses our mark of 10%.", "A harder search from other starts, begun on another potential, was made for 19 random cases of this sort (4 slower ones, on the less symmetric faces above all, had not ended, and may do worse). It changed 1 of 18 barriers by over 0.03 eV (+0.12 eV), and 3 more had a value in only one of the searches. Rearranged structures are only met by chance, and it met one over 0.1 eV below the usual search's lowest in 4 of those cases. In one its lowest site was 0.1 eV (3%) lower.", "Thicker or wider slabs of this sort weren't tried with an adatom."], "meanings": "An adsorption energy is from the clean slab and the free atom, and is negative where the atom binds. A barrier for hopping is the highest saddle on the lowest route that was found from the adatom's lowest site to a copy of it, less that site's energy. A structure counts as rearranged, and not as a site, if an atom of the slab has left its place, or if the adatom lies over 2 Å below where it would touch the slab from above (by covalent radii).", "doubts": ["Some of these results are doubtful; see the notes after them."], "energies_eV": {"barrier for hopping, in the easiest direction": {"r²SCAN+rVV10": 0.899, "rev-vdW-DF2": 0.738, "PBEsol": 1.096, "HSE06": 0.92}, "adsorption energy": {"r²SCAN+rVV10": -3.188, "rev-vdW-DF2": -3.012, "PBEsol": -3.592, "HSE06+D3(BJ)": -2.84}, "adsorption energy in the rearranged structure": {"r²SCAN+rVV10": -3.946}}, "not_found": ["The barrier for hopping in any other direction isn't given in r²SCAN+rVV10, rev-vdW-DF2, PBEsol and HSE06, as r²SCAN+rVV10's lowest route runs below the site from which it starts, by 0.15 eV on the corrected potential, so the atom may be trapped on the way. That route's top lies 1.00, 0.85, 1.12 and 0.77 eV above the site."], "agreement_between_methods": ["The barrier for hopping spans 0.358 eV among these 4 methods, or 39% of their mean size.", "The adsorption energy spans 0.752 eV among these 4 methods, or 24% of their mean size.", "They agree on the sign of each energy that more than one of them gives."], "rates_per_second": {"about": "At 25, 100, 250 and 400 °C, for crossing one copy of that saddle from the site that its barrier counts from, by transition-state theory with no tunnelling or recrossing. Every method takes r²SCAN+rVV10's prefactors, which treat the adatom alone, on a held slab, as a quantum harmonic oscillator. The prefactors haven't been checked against measurements, and an error of 0.1 eV in a barrier changes a rate 49-fold at 25 °C and 5.6-fold at 400 °C.", "hopping, in the easiest direction": {"prefactor": "7.8e12, 7.7e12, 7.6e12, 7.6e12 (from vibrations of 3.0, 4.1 and 5.4 THz at the site, and 2.0 and 4.5 THz across the saddle)", "r²SCAN+rVV10": "5.0e-3, 5.6e0, 1.7e4, 1.4e6", "rev-vdW-DF2": "2.6e0, 8.3e2, 5.9e5, 2.3e7", "PBEsol": "2.3e-6, 1.2e-2, 2.1e2, 4.7e4", "HSE06": "2.2e-3, 2.9e0, 1.0e4, 9.8e5", "fastest_over_slowest": "1.1e6, 6.8e4, 2.8e3, 4.8e2"}}, "routes_in_r²SCAN+rVV10": {"barrier for hopping, in the easiest direction": "On the corrected potential the route has 5 moves, of 1.6, 1.6, 2.3, 2.2 and 1.8 Å, and advances by (-5.6, 3.7) Å."}, "sites_and_saddles_in_r²SCAN+rVV10": {"lowest site": {"nearest_neighbours_A": "1 O at 2.03, 1 O at 2.13, 1 Hf at 2.42, 1 O at 2.42, 1 Hf at 2.70", "height_over_the_clean_slab's_outermost_atom_A": 0.14, "most_displaced_atom_of_the_slab": "O, by 1.20 Å, with its neighbours 1 Pt at 2.03, 1 Hf at 2.06, 1 Hf at 2.25 Å", "adatom's_Bader_charge_e": -0.05, "adatom's_Hirshfeld_moment_muB": 0.0, "highest_filled_and_lowest_empty_level_at_the_sampled_k_points_from_the_vacuum_eV": {"r²SCAN+rVV10": [-5.77, -2.62], "HSE06+D3(BJ)": [-6.28, -2.2]}, "atoms_around_the_adatom_A": "Pt 0.00 0.00 0.00; O -1.54 1.33 0.03; O 1.63 -1.08 -0.85; Hf -0.56 -1.96 -1.31; O 1.73 1.69 -0.12; Hf 0.06 2.50 -1.02; Hf 2.68 0.70 -1.54; O 1.01 1.57 -2.60; O -2.47 -1.09 -1.96; Hf -2.95 0.93 -1.41; O -1.71 2.41 -2.31; O 0.73 -3.50 -1.20; O -1.78 -3.36 -0.55; O -0.44 -1.91 -3.31; Hf 2.65 -2.80 -1.56"}, "saddle of the hop in the easiest direction": {"energy_over_the_lowest_site_eV": 0.899, "nearest_neighbours_A": "1 O at 2.06, 1 O at 2.73, 1 Hf at 2.73, 1 Hf at 2.74", "height_over_the_clean_slab's_outermost_atom_A": 0.68, "most_displaced_atom_of_the_slab": "O, by 0.84 Å", "adatom's_Bader_charge_e": -0.12, "adatom's_Hirshfeld_moment_muB": 0.0, "highest_filled_and_lowest_empty_level_at_the_sampled_k_points_from_the_vacuum_eV": {"r²SCAN+rVV10": [-5.59, -3.88], "HSE06+D3(BJ)": [-6.15, -3.31]}, "adatom's_rough_share_of_the_motion_along_the_path": 0.77, "atoms_around_the_adatom_A": "Pt 0.00 0.00 0.00; O -0.59 -1.52 -1.25; O -0.08 0.67 -2.64; Hf -1.96 0.11 -1.90; Hf 1.24 -1.18 -2.14; O 0.06 2.83 -0.70; Hf 1.22 2.19 -2.18; O -2.59 2.09 -1.27; O -3.10 -1.56 -1.24; O 3.12 -1.63 -1.28; O 2.44 0.35 -2.83; O 3.09 2.12 -1.14"}, "saddle of the hop in another direction, whose barrier isn't given": {"energy_over_the_lowest_site_eV": 1.0, "nearest_neighbours_A": "1 O at 1.99, 1 Hf at 2.50", "height_over_the_clean_slab's_outermost_atom_A": 1.17, "most_displaced_atom_of_the_slab": "O, by 0.41 Å", "adatom's_Bader_charge_e": -0.06, "adatom's_Hirshfeld_moment_muB": 0.0, "highest_filled_and_lowest_empty_level_at_the_sampled_k_points_from_the_vacuum_eV": {"r²SCAN+rVV10": [-4.74, -3.28], "HSE06+D3(BJ)": [-5.3, -2.73]}, "adatom's_rough_share_of_the_motion_along_the_path": 0.61, "atoms_around_the_adatom_A": "Pt 0.00 0.00 0.00; O 1.54 0.52 -1.13; Hf -0.27 1.38 -2.07; O -1.75 -0.92 -1.56; O 1.11 -2.12 -2.28; Hf 2.36 -0.50 -2.65; O 0.63 0.39 -3.61; Hf -0.93 -2.72 -2.31; O 1.00 2.95 -2.15; O -1.42 3.18 -1.65; O -2.10 1.27 -3.26"}, "rearranged structure": {"energy_over_the_lowest_site_eV": -0.758, "nearest_neighbours_A": "1 O at 1.94, 1 O at 2.16, 1 Hf at 2.57, 1 Hf at 2.76, 1 Hf at 2.94", "height_over_the_clean_slab's_outermost_atom_A": 0.38, "most_displaced_atom_of_the_slab": "O, by 1.85 Å, with its neighbours 1 Pt at 1.94, 1 Hf at 1.94 Å", "adatom's_Bader_charge_e": -0.16, "adatom's_Hirshfeld_moment_muB": 0.0, "highest_filled_and_lowest_empty_level_at_the_sampled_k_points_from_the_vacuum_eV": {"r²SCAN+rVV10": [-5.92, -2.85]}, "atoms_around_the_adatom_A": "Pt 0.00 0.00 0.00; O -1.92 -0.10 0.24; O 2.00 0.70 -0.40; Hf 0.76 1.99 -1.44; Hf 0.17 -2.29 -1.54; Hf -2.46 0.29 -1.58; O 2.15 -1.64 -1.68; O -1.12 1.77 -2.45; O -1.82 -1.63 -2.25; O 1.75 1.15 -2.94; Hf 3.31 0.04 -1.86; O -0.40 3.74 -0.89; O -1.07 -3.78 -0.83"}}, "clean_surface": {"band_edges_on_a_Γ_centred_2x2_mesh_from_the_vacuum_eV": {"r²SCAN+rVV10": [-6.84, -2.36], "HSE06+D3(BJ)": [-7.53, -1.91]}, "the_same_at_the_k_points_of_the_adatom's_runs,_which_can_miss_the_edges": {"r²SCAN+rVV10": [-6.84, -2.36], "HSE06+D3(BJ)": [-7.53, -1.91]}}, "free_atom": {"moment_muB": {"r²SCAN+rVV10": 2.0, "rev-vdW-DF2": 2.0, "PBEsol": 2.0, "HSE06+D3(BJ)": 2.0}, "has_fractional_occupations_in": ["rev-vdW-DF2", "PBEsol"]}, "notes_on_the_results": {"doubts": ["The search met a structure in which the atom has gone beneath the surface, or displaced or reacted with its atoms, and which is 0.76 eV lower in r²SCAN+rVV10. So any barriers are those of a metastable adatom, and the barrier to that structure, which wasn't calculated, may be lower."]}, "run_times": ["r²SCAN+rVV10 relaxation of a clean slab (108 atoms): 314 s on 16 vCPUs (AMD EPYC).", "search for sites and paths on the learned potential PET-MAD-S v1.6.0 (109 atoms): 5,321 s on 16 vCPUs (AMD EPYC).", "r²SCAN+rVV10 single points that steer the search in the DFT code, 27 runs (109 atoms): 377 to 2,311 s each on 16 vCPUs (AMD EPYC, AMD EPYC 9755, Intel Xeon, Intel Xeon 6975P-C, Intel Xeon Platinum 8488C).", "search for sites and paths on the learned potential PET-MAD-S v1.6.0, corrected to the DFT points so far, 12 runs (109 atoms): 5,288 to 9,441 s each on 16 vCPUs (AMD EPYC, Intel Xeon).", "r²SCAN+rVV10 points that settle a minimum, and its search for lower states, in the DFT code, 3 runs (109 atoms): 527 to 2,199 s each on 16 vCPUs (AMD EPYC, Intel Xeon).", "r²SCAN+rVV10 points that settle a saddle, and its search for lower states, in the DFT code, 7 runs (109 atoms): 579 to 2,983 s each on 16 vCPUs (AMD EPYC, Intel Xeon).", "r²SCAN+rVV10 single points that steer the search in the DFT code, 3 runs (109 atoms): 18 to 47 s each on one H100.", "r²SCAN+rVV10 points that settle a saddle, and its search for lower states, in the DFT code, 7 runs (109 atoms): 88 to 151 s each on one H100.", "r²SCAN+rVV10 single point of a clean slab, with the search for lower states, in the DFT code (108 atoms): 227 s on 16 vCPUs (AMD EPYC).", "r²SCAN+rVV10 states of a free atom in the DFT code (1 atoms): 323 s on 8 vCPUs (AMD EPYC).", "r²SCAN+rVV10 single point of a clean slab, for its band edges, in the DFT code (108 atoms): 9 s on one H200.", "r²SCAN+rVV10 single points for the adatom's vibrations in the DFT code, 3 runs (109 atoms): 25 to 33 s each on one H100.", "rev-vdW-DF2 relaxation of a clean slab, 2 runs (108 atoms): 100 to 185 s each on 16 vCPUs (AMD EPYC, Intel Xeon 6975P-C).", "rev-vdW-DF2 single point of a clean slab, with the search for lower states, in the DFT code (108 atoms): 292 s on 16 vCPUs (Intel Xeon).", "rev-vdW-DF2 states of a free atom in the DFT code (1 atoms): 52 s on 8 vCPUs (AMD EPYC).", "rev-vdW-DF2 points that settle a minimum, and its search for lower states, in the DFT code (109 atoms): 54 s on one H100.", "rev-vdW-DF2 points that settle a saddle, and its search for lower states, in the DFT code, 4 runs (109 atoms): 52 to 107 s each on one H100.", "PBEsol relaxation of a clean slab, 2 runs (108 atoms): 100 to 491 s each on 16 vCPUs (Intel Xeon, Intel Xeon 6975P-C).", "PBEsol single point of a clean slab, with the search for lower states, in the DFT code (108 atoms): 836 s on 16 vCPUs (Intel Xeon).", "PBEsol states of a free atom in the DFT code (1 atoms): 22 s on 8 vCPUs (AMD EPYC).", "PBEsol points that settle a minimum, and its search for lower states, in the DFT code (109 atoms): 36 s on one H100.", "PBEsol points that settle a saddle, and its search for lower states, in the DFT code, 4 runs (109 atoms): 49 to 91 s each on one H100.", "HSE06+D3(BJ) single point of a clean slab, with the search for lower states, in the DFT code (108 atoms): 1,748 s on 32 vCPUs (AMD EPYC).", "HSE06+D3(BJ) states of a free atom in the DFT code (1 atoms): 70 s on 8 vCPUs (AMD EPYC).", "HSE06+D3(BJ) single point of a clean slab, for its band edges, in the DFT code (108 atoms): 179 s on 32 vCPUs (AMD EPYC).", "HSE06+D3(BJ) single points, with the search for lower states, in the DFT code (109 atoms): 216 s on one H100."]}